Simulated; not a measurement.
{"formula": "Ag2GaAlS4", "space_group": "I-4", "property": "Seebeck coefficient against doping and temperature", "of": {"carriers": "electrons"}, "method": {"name": "Boltzmann equation at a constant relaxation time, on HSE06's bands with spin–orbit coupling, as our own script fitted them to its levels and r²SCAN's", "program": "The DFT code and BoltzTraP2 26.3.1"}, "notes": ["BoltzTraP2 interpolated the bands from 223 k-points that symmetry leaves distinct, and misses further points near the edges by about 1 meV.", "Each mass is that of one parabolic band with as many electrons and the same conductivity or Seebeck coefficient.", "The values without an axis are for grains of all orientations side by side.", "While one sign of carrier conducts, the coefficient depends on how the relaxation time changes with energy, and not on its length. The second set of values has scattering in proportion to the density of states, which in doped crystals missed measurements by more, nearly always falling short, and sometimes had the wrong sign.", "The highest power factor is sought among the dopings of 10¹⁷ to 10²¹ per cm³ that give the coefficient the carriers' own sign, and leave the Fermi level within 0.5 eV of the gap.", "Doping only moves the Fermi level in the static crystal's bands, which is crude at 10²¹ per cm³. Phonon drag and polarons are left out, and whether the crystal can be so doped or so heated isn't calculated.", "The remaining notes are on the crystal's structure and ground state.", "r²SCAN puts Cu's and Ag's filled d levels too high, so such a compound's gap is typically 0.6 to 1.1 eV too narrow, and can close."], "caution": "Some of these results are doubtful; see the notes after them.", "values": {"net_doping_per_cm3": [1e+18, 1e+19, 1e+20, 1e+21], "seebeck_coefficient_microvolt_per_K": {"300 K": [-301, -126, -33, null], "600 K": [-391, -202, -66, null], "900 K": [-446, -253, -95, null]}, "seebeck_coefficient_with_scattering_by_density_of_states_microvolt_per_K": {"300 K": [-251, -89, -15, null], "600 K": [-338, -154, -32, null], "900 K": [-390, -199, -51, null]}, "seebeck_coefficient_by_axis_microvolt_per_K": {"a": {"300 K": [-301, -126, -33, null], "600 K": [-391, -202, -66, null], "900 K": [-446, -253, -96, null]}, "c": {"300 K": [-300, -126, -33, null], "600 K": [-391, -202, -65, null], "900 K": [-445, -252, -95, null]}}, "conductivity_over_relaxation_time_1e18_per_ohm_m_s": {"300 K": [0.12, 1.2, 10, null], "600 K": [0.12, 1.1, 9.8, null], "900 K": [0.11, 1.1, 9.5, null]}, "conductivity_over_relaxation_time_by_axis_1e18_per_ohm_m_s": {"a": {"300 K": [0.12, 1.2, 10, null], "600 K": [0.12, 1.1, 9.8, null], "900 K": [0.11, 1.1, 9.5, null]}, "c": {"300 K": [0.13, 1.2, 10, null], "600 K": [0.12, 1.2, 9.9, null], "900 K": [0.11, 1.1, 9.6, null]}}, "fermi_level_above_the_conduction_band_bottom_eV": {"300 K": [-0.02, 0.07, 0.31, null], "600 K": [-0.1, 0.04, 0.31, null], "900 K": [-0.21, -0.01, 0.29, null]}, "conductivity_mass_in_electron_masses": {"300 K": [0.23, 0.24, 0.28, null], "600 K": [0.24, 0.25, 0.29, null], "900 K": [0.25, 0.26, 0.3, null]}, "seebeck_mass_in_electron_masses": {"300 K": [0.22, 0.22, 0.24, null], "600 K": [0.23, 0.23, 0.24, null], "900 K": [0.23, 0.23, 0.24, null]}, "highest_power_factor_over_relaxation_time_1e10_W_per_m_K2_s": {"300 K": 1.9, "600 K": 5.2, "900 K": 9.3}, "doping_at_that_power_factor_per_cm3": {"300 K": 9e+18, "600 K": 3e+19, "900 K": 5e+19}, "seebeck_coefficient_at_that_power_factor_microvolt_per_K": {"300 K": -134, "600 K": -132, "900 K": -137}, "gap_of_these_bands_eV": 2.7}, "structure": {"cell": {"a": 5.745, "c": 10.36}, "sites": [["Ag", "2a", 0, 0, 0], ["Ag", "2c", 0, 0.5, 0.25], ["Ga", "2b", 0, 0, 0.5], ["Al", "2d", 0, 0.5, 0.75], ["S", "8g", 0.2078, 0.2514, 0.6262]], "relaxed_in": "r²SCAN", "starting_structure": "a calculated one from the Open Quantum Materials Database"}, "ground_state": {"method": "r²SCAN", "program": "dft", "energy_above_hull_meV_per_atom": 1, "magnetic_order": "none"}, "notes_on_the_results": {"notes": ["The bands are r²SCAN's, corrected by a fit to HSE06's own levels at 52 k-points. Near the edges the fit misses a point that is left out of it by about 1 meV, on average.", "The bands have a gap of 2.70 eV, against a gap of 2.03 eV in r²SCAN with spin–orbit coupling.", "Within 0.3 eV of their bottom, the conduction bands have minima at Γ (one valley).", "A null Seebeck coefficient at one doping is where the Fermi level would lie over 0.5 eV beyond the gap, which wasn't calculated."], "on_the_method": {"known_error": "In our only tests with gaps over 1 eV in r²SCAN, on three oxides and TiCoSb, whose gaps reach 2.2 eV, it fell short of all 14 measured coefficients, typically by a third."}}, "run_times": {"this_property": ["r²SCAN+SOC single point with band energies, 4 runs (8 atoms, 4×4×4 k-mesh): from 14 s (bands at 39 k-points) to 27 s (bands at 119 k-points) on 16 vCPUs (AMD EPYC), summing to 71 s.", "r²SCAN+SOC single point with band energies, 2 runs (8 atoms, 4×4×4 k-mesh): 11 s (bands at 4 k-points) and 20 s (bands at 6 k-points) on 4 vCPUs (AMD EPYC).", "Gaussian-process model of a hybrid's correction to the bands, 3 runs: 1 to 2 s each on 4 vCPUs (AMD EPYC), summing to 4 s.", "HSE06+SOC single point with band energies, 2 runs (8 atoms, 3×3×3 k-mesh, light settings): 1.7 min (bands at 20 k-points) and 2.4 min (bands at 26 k-points) on 16 vCPUs (AMD EPYC).", "BoltzTraP2, band interpolation and Boltzmann transport (8 atoms, 14 bands, 223 irreducible k-points): 8 s on 4 vCPUs (AMD EPYC).", "BoltzTraP2, band interpolation and search for valleys (8 atoms, 14 bands, 223 irreducible k-points): 3 s on 4 vCPUs (AMD EPYC).", "Together these used 88 vCPU-minutes."]}}